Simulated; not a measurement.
{"formula": "Ca2Co2Ge2C", "space_group": "C2/m", "property": "electric field gradients and quadrupole couplings", "method": {"name": "r²SCAN", "program": "dft", "known_error": "In our tests on 74 crystals, none a known magnet or with a U, 83 quadrupole couplings lay typically 10% from the measured ones, but small ones can be far off, and in four salts with nearly degenerate d orbitals Fe's Mössbauer splittings were mostly 1.6 to 3 times too large."}, "notes": ["The gradients are for atoms at rest. Vzz is the tensor's principal value of largest size. A coupling is the size of eQVzz/h, for the isotope's tabulated quadrupole moment Q (Stone, IAEA, INDC(NDS)-0833, 2021).", "The gradients are those of the magnetic state, whose order, uneven filling of the orbitals or slight distortion can give a site a gradient or an asymmetry that the structure's symmetry forbids. Where it makes a site's atoms differ, the largest is given. An NQR line leaves out the hyperfine field of that order, which would split it.", "The remaining notes are on the crystal's structure and ground state.", "r²SCAN puts the magnetic metals Cr, Fe and Co too low in energy beside many of their compounds, so one that has been made can seem unstable, most of all where that element is among its competing phases.", "r²SCAN can give a metal moments that are too large, or that the real one lacks, and can choose the wrong order."], "caution": "Some of these results are doubtful; see the notes after them.", "values": {"sites": {"Ca": {"Vzz_1e21_V_per_m2": -0.67, "asymmetry": 0.46, "isotope": "43Ca", "quadrupole_coupling_size_MHz": 0.662, "highest_NQR_line_MHz": 0.139}, "Co": {"Vzz_1e21_V_per_m2": 2.91, "asymmetry": 0.51, "Vzz_axis": "at 39° to its shortest bond (to C)", "isotope": "59Co", "quadrupole_coupling_size_MHz": 29.5, "highest_NQR_line_MHz": 6.15}, "Ge": {"Vzz_1e21_V_per_m2": 10.5, "asymmetry": 0.58, "isotope": "73Ge", "quadrupole_coupling_size_MHz": 50.0, "highest_NQR_line_MHz": 8.09}, "C": {"Vzz_1e21_V_per_m2": -3.8, "asymmetry": 0.3}}}, "structure": {"cell": {"a": 10.798, "b": 4.028, "c": 6.963, "beta": 130.09}, "sites": [["Ca", "4i", 0.4401, 0, 0.7052], ["Co", "4i", 0.191, 0, 0.0875], ["Ge", "4i", 0.1655, 0, 0.7237], ["C", "2a", 0, 0, 0]], "relaxed_in": "r²SCAN", "starting_structure": "a calculated one from the Alexandria database"}, "ground_state": {"method": "r²SCAN", "program": "dft", "energy_above_hull_meV_per_atom": 39, "magnetic_order": "antiferromagnetic"}, "notes_on_the_results": {"notes": ["By Löwdin's projections, Co's d orbitals hold 7.85 electrons, and dxy + dx²−y² − (dxz + dyz)/2 − dz² is +0.16, with z along the axis of Vzz. These counts move charge from anions to cations, so they compare only between sites with like neighbours, and to about 0.03 electron. A positive imbalance makes Vzz more positive, but uneven p orbitals, which aren't counted, often outweigh it.", "At Ca, Ge and C, a coarser mesh of k-points may change the gradient by up to a quarter, or by 0.04 × 10²¹ V/m² where it is small."]}, "run_times": {"this_property": ["r²SCAN single point with electric field gradients, 2 runs (14 atoms, spin-polarised): 28 s (360 k-points) and 57 s (768 k-points) on 16 vCPUs (AMD EPYC).", "r²SCAN single point (14 atoms, 378 k-points, spin-polarised): 40 s on 16 vCPUs (AMD EPYC).", "Together these used 33 vCPU-minutes."]}}